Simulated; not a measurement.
{"material": "Sm on 3C-SiC(001)", "family": "contacts to silicon carbide", "design": {"semiconductor": "3C-SiC", "face": "(001)", "contact": "Sm"}, "name": "Sm on 3C-SiC(001)", "semiconductor": "3C-SiC", "semiconductor_face": "(001)", "contact": "Sm", "contact_structure": "double hcp", "contact_space_group": "P6_3/mmc", "spin": "none, so any magnetic order is left out", "terminating_element": null, "segregated_element": null, "method": "Periodic cells of alternating semiconductor and contact, each with two interfaces and its own orientation of the contact, which takes the strain. The learned potential PET-MAD chose each cell's endings and arrangement. Our DFT code then relaxed all but the semiconductor's middle in r²SCAN (PAW, 480 eV). A barrier joins r²SCAN's Fermi level to the bulk's HSE06 band edges through the electrostatic potential in that middle, with spin–orbit coupling in the valence edge. It and the interface energy are means of the cell's two interfaces. The interface energy is against the bulk semiconductor and the strained contact, whose strain energy is the learned potential's, at the chemical potentials given, which are in the middle of any range that is left free, and against the pure element for any added atoms. That with no reservoir has each cell at the potentials that favour it least, of those that the two crystals allow. A relaxation has settled once its forces are under 0.12 eV/Å and the next step promises under 0.03 eV, or once they are under 0.35 eV/Å and two steps have gained under 0.03 eV.", "check_against_measurements": {"summary": "This method failed its comparison with measurements on such contacts. Against 8 published barriers of cleanly laid or reacted contacts on bare 6H-SiC, it was 0.39 eV off (root mean square), and 0.18 eV too high on average. Seven more, on oxygen-covered 3C-SiC, were 0.71 eV too low. Over all 15, the difference between two contacts was 0.51 eV off, which is worse than the 0.41 eV of predicting none, and had the right sign in only 12 of 23 pairs that differ by 0.2 eV or more. Most compounds, and interface energies, are unchecked. The calculated gaps are 0.11 to 0.14 eV under the measured ones in Hara's thesis (Kyoto University). So these values are this method's, and aren't known to be a real contact's.", "properties": {}}, "known_limit": "Where our DFT code holds a lanthanide's 4f shell in the core, it uses pslibrary's PAW files with an added f projector. That projector was set by agreement with VASP, so a repeat in VASP isn't wholly independent.", "notes": ["the 4f electrons of Sm are held in the core, as for a trivalent atom", "every interface is clean and at 0 K; the search lets the outer 3 to 4 Å of each crystal mix, which for a reactive metal can take up most or all of the contact, as that may be only 11 Å thick", "the search is short and can miss the lowest arrangement, and the barriers have no image lowering or band bending", "the k-mesh is shifted to leave out the zone's centre, so states at a band's very edge aren't sampled; a negative barrier means that the Fermi level lies in the band, and its size is rough", "VASP supplied the band edges' small steps from the k-mesh to the true extrema, and the spin–orbit shift", "the learned potential was given Y in place of Sm"], "caution": "Some of these results are doubtful; see the notes after them.", "electron_barrier_eV": 0.45, "hole_barrier_eV": 1.77, "hse06_band_gap_eV": 2.22, "interface_energy_J_per_m2": 0.89, "interface_energy_with_no_reservoir_J_per_m2": 0.99, "values_are": "means over the cells", "cells_without_a_result": 0, "barrier_standard_error_eV": 0.27, "barrier_standard_error_is": "from the 0.27 eV by which such a contact's cells usually scatter", "chemical_potentials_against_the_elements_eV": {"Si": -0.36, "C": -0.36, "Sm": 0.0}, "cells": [{"contact_face": "(0001)", "contact_strains_percent": [1.1, -2.7], "area_angstrom2": 56.9, "formula": "C58Si60Sm35", "electron_barrier_eV": 0.45, "hole_barrier_eV": 1.77, "interface_energy_J_per_m2": 0.89, "rough_electron_barriers_at_the_semiconductors_upper_and_lower_faces_from_the_field_in_its_middle_eV": [0.54, 0.37], "k_mesh": [6, 4, 1], "largest_force_eV_per_angstrom": 0.101, "relaxation_settled": true, "thickest_mixed_layer_angstrom": 1.9, "contact_atoms": 35, "contact_atoms_over_3.6_angstrom_from_the_semiconductors": 22, "structure_from_the_learned_potential": {"lattice_angstrom": [[-6.157, 0.0, 0.0], [-3.079, -9.236, 0.0], [-0.927, 4.293, 42.188]], "species": ["Sm", "Sm", "Sm", "Sm", "Sm", "C", "Sm", "Sm", "Sm", "Sm", "Sm", "Si", "Si", "Si", "Si", "Si", "Si", "C", "C", "C", "C", "C", "C", "Si", "Si", "Si", "Si", "Si", "Si", "C", "C", "C", "C", "C", "C", "Si", "Si", "Si", "Si", "Si", "Si", "C", "C", "C", "C", "C", "C", "Si", "Si", "Si", "Si", "Si", "Si", "C", "C", "C", "C", "C", "C", "Si", "Si", "Si", "Si", "Si", "Si", "C", "C", "C", "C", "C", "C", "Si", "Si", "Si", "Si", "Si", "Si", "C", "C", "C", "C", "C", "C", "Si", "Si", "Si", "Si", "Si", "Si", "C", "C", "C", "C", "C", "C", "Si", "Si", "Si", "Si", "Si", "Si", "C", "C", "C", "C", "C", "C", "Si", "Si", "Si", "Si", "Si", "Si", "C", "C", "C", "C", "C", "C", "Si", "Si", "Si", "Si", "Si", "Si", "C", "C", "C", "Sm", "Sm", "Sm", "Sm", "Sm", "Sm", "Sm", "Sm", "Sm", "Sm", "Sm", "Sm", "Sm", "Sm", "Sm", "Sm", "Sm", "Sm", "Sm", "Sm", "Sm", "Sm", "Sm", "Sm", "Sm"], "cartesian_positions_angstrom": [[-2.125, -3.487, -15.653], [-5.258, -5.083, -15.623], [-5.394, -8.857, -15.636], [-8.401, -7.214, -15.542], [-5.348, -1.431, -15.449], [-7.322, -8.915, -14.052], [-3.074, -1.502, -12.997], [-6.22, -7.082, -12.868], [-3.138, -5.344, -12.786], [-9.109, -9.015, -12.303], [-6.183, -3.318, -12.196], [-1.799, -1.526, -10.377], [-4.339, -1.533, -10.378], [-4.871, -7.626, -10.342], [-7.434, -7.614, -10.317], [-1.816, -4.689, -10.309], [-4.364, -4.68, -10.3], [-1.537, -3.085, -9.302], [-7.7, -9.215, -9.304], [-4.62, -3.082, -9.297], [-4.62, -9.213, -9.3], [-4.622, -6.16, -9.18], [-7.7, -6.152, -9.174], [-3.081, -9.229, -8.212], [-6.158, -3.072, -8.207], [-3.078, -3.085, -8.178], [-6.158, -9.215, -8.179], [-6.159, -6.127, -8.121], [-3.082, -6.184, -8.119], [-6.159, -1.533, -7.119], [-3.079, -1.533, -7.104], [-3.081, -4.612, -7.076], [-6.16, -7.694, -7.071], [-6.157, -4.583, -7.073], [-3.08, -7.725, -7.069], [-1.537, -1.537, -6.003], [-4.622, -1.537, -6.004], [-4.619, -4.605, -5.982], [-4.619, -7.705, -5.982], [-1.54, -4.605, -5.984], [-7.698, -7.705, -5.981], [-1.54, -3.07, -4.902], [-1.54, -0.006, -4.901], [-4.618, -3.069, -4.902], [-4.618, -0.006, -4.901], [-7.697, -6.154, -4.904], [-4.618, -6.155, -4.904], [-6.157, -6.157, -3.81], [-6.157, -3.079, -3.81], [-3.079, -6.157, -3.81], [-3.079, -3.079, -3.81], [-3.079, 0.0, -3.81], [0.0, 0.0, -3.81], [-6.157, -4.618, -2.721], [-6.157, -1.539, -2.721], [-3.079, -4.618, -2.721], [-3.079, -1.539, -2.721], [-6.157, -7.696, -2.721], [-3.079, -7.696, -2.721], [-4.618, -7.696, -1.633], [-4.618, -4.618, -1.633], [-7.696, -7.696, -1.633], [-1.539, -4.618, -1.633], [-1.539, -1.539, -1.633], [-4.618, -1.539, -1.633], [-4.618, -6.157, -0.544], [-4.618, -3.079, -0.544], [-7.696, -6.157, -0.544], [-1.539, -3.079, -0.544], [-1.539, 0.0, -0.544], [-4.618, 0.0, -0.544], [-3.079, -9.236, 0.544], [-3.079, -6.157, 0.544], [-6.157, -9.236, 0.544], [-6.157, -6.157, 0.544], [-6.157, -3.079, 0.544], [-3.079, -3.079, 0.544], [-3.079, -7.696, 1.633], [-3.079, -4.618, 1.633], [-6.157, -7.696, 1.633], [-6.157, -4.618, 1.633], [-6.157, -1.539, 1.633], [-3.079, -1.539, 1.633], [-4.618, -1.539, 2.721], [-7.696, -7.696, 2.721], [-1.539, -1.539, 2.721], [-4.618, -7.696, 2.721], [-4.618, -4.618, 2.721], [-1.539, -4.618, 2.721], [-7.696, -9.236, 3.81], [-7.696, -6.157, 3.81], [-4.618, -9.236, 3.81], [-4.618, -6.157, 3.81], [-4.618, -3.079, 3.81], [-1.539, -3.079, 3.81], [-3.08, -3.096, 4.9], [-6.156, -9.237, 4.89], [-6.156, -3.102, 4.908], [-3.078, -9.237, 4.89], [-3.08, -6.144, 4.899], [-6.156, -6.138, 4.907], [-6.152, -1.56, 5.96], [-3.08, -7.68, 5.962], [-6.153, -7.679, 5.961], [-3.081, -1.56, 5.962], [-3.086, -4.621, 6.036], [-6.159, -4.62, 6.069], [-7.691, -7.678, 7.023], [-1.534, -1.564, 7.023], [-4.616, -7.68, 7.039], [-4.617, -1.562, 7.04], [-1.572, -4.621, 7.17], [-4.596, -4.621, 7.177], [-7.683, -9.228, 8.039], [-1.526, -0.013, 8.039], [-7.707, -6.213, 8.219], [-1.551, -3.029, 8.219], [-4.607, -6.204, 8.257], [-4.609, -3.039, 8.256], [-6.135, -0.0, 9.088], [-6.134, -9.245, 9.088], [-6.17, -6.227, 9.326], [-6.173, -3.016, 9.326], [-3.058, -6.624, 9.35], [-3.061, -2.621, 9.352], [-6.189, -7.897, 10.412], [-6.186, -1.347, 10.412], [-6.282, -4.621, 10.478], [-4.053, -4.619, 11.445], [-4.09, -8.399, 11.642], [-4.09, -0.838, 11.644], [-7.133, -6.392, 11.976], [-0.975, -2.845, 11.979], [-3.19, -6.453, 14.769], [-3.192, -2.798, 14.769], [-6.201, -8.357, 14.901], [-6.203, -0.896, 14.904], [-6.228, -4.627, 15.016], [-8.333, -8.302, 17.771], [-5.248, -6.488, 17.798], [-2.205, -4.626, 17.775], [-5.248, -2.765, 17.798], [-2.179, -0.949, 17.772], [-6.228, -0.923, 20.722], [-6.231, -8.32, 20.732], [-3.147, -6.47, 20.722], [-6.24, -4.626, 20.731], [-3.151, -2.776, 20.723], [-4.131, -8.293, 23.653], [-7.238, -6.481, 23.691], [-4.136, -4.632, 23.637], [-1.074, -2.743, 23.662], [-4.141, -0.942, 23.662]]}, "structure_relaxed_in_r2scan": {"lattice_angstrom": [[-6.157, 0.0, 0.0], [-3.079, -9.236, 0.0], [-0.917, 4.307, 42.466]], "species": ["Sm", "Sm", "Sm", "Sm", "Sm", "C", "Sm", "Sm", "Sm", "Sm", "Sm", "Si", "Si", "Si", "Si", "Si", "Si", "C", "C", "C", "C", "C", "C", "Si", "Si", "Si", "Si", "Si", "Si", "C", "C", "C", "C", "C", "C", "Si", "Si", "Si", "Si", "Si", "Si", "C", "C", "C", "C", "C", "C", "Si", "Si", "Si", "Si", "Si", "Si", "C", "C", "C", "C", "C", "C", "Si", "Si", "Si", "Si", "Si", "Si", "C", "C", "C", "C", "C", "C", "Si", "Si", "Si", "Si", "Si", "Si", "C", "C", "C", "C", "C", "C", "Si", "Si", "Si", "Si", "Si", "Si", "C", "C", "C", "C", "C", "C", "Si", "Si", "Si", "Si", "Si", "Si", "C", "C", "C", "C", "C", "C", "Si", "Si", "Si", "Si", "Si", "Si", "C", "C", "C", "C", "C", "C", "Si", "Si", "Si", "Si", "Si", "Si", "C", "C", "C", "Sm", "Sm", "Sm", "Sm", "Sm", "Sm", "Sm", "Sm", "Sm", "Sm", "Sm", "Sm", "Sm", "Sm", "Sm", "Sm", "Sm", "Sm", "Sm", "Sm", "Sm", "Sm", "Sm", "Sm", "Sm"], "cartesian_positions_angstrom": [[-2.124, -3.488, -15.849], [-5.334, -5.137, -15.758], [-5.423, -8.913, -15.778], [-8.463, -7.253, -15.612], [-5.351, -1.522, -15.567], [-7.367, -8.949, -14.149], [-3.063, -1.557, -13.068], [-6.179, -7.085, -12.927], [-3.104, -5.222, -12.879], [-9.116, -8.998, -12.335], [-6.172, -3.315, -12.249], [-1.764, -1.532, -10.385], [-4.383, -1.54, -10.385], [-4.825, -7.622, -10.351], [-7.471, -7.613, -10.334], [-1.776, -4.694, -10.33], [-4.392, -4.686, -10.33], [-1.535, -3.086, -9.303], [-7.699, -9.222, -9.304], [-4.617, -3.085, -9.296], [-4.618, -9.219, -9.304], [-4.616, -6.158, -9.184], [-7.692, -6.155, -9.177], [-3.08, -9.234, -8.208], [-6.156, -3.075, -8.203], [-3.077, -3.089, -8.178], [-6.157, -9.219, -8.182], [-6.153, -6.126, -8.124], [-3.078, -6.188, -8.125], [-6.158, -1.537, -7.109], [-3.078, -1.536, -7.1], [-3.077, -4.617, -7.075], [-6.157, -7.695, -7.073], [-6.155, -4.587, -7.066], [-3.079, -7.726, -7.067], [-1.535, -1.538, -6.001], [-4.622, -1.538, -6.001], [-4.616, -4.607, -5.983], [-4.618, -7.706, -5.983], [-1.538, -4.608, -5.983], [-7.696, -7.706, -5.983], [-1.54, -3.072, -4.901], [-1.54, -0.005, -4.9], [-4.617, -3.071, -4.901], [-4.617, -0.005, -4.901], [-7.696, -6.157, -4.903], [-4.618, -6.157, -4.903], [-6.157, -6.157, -3.81], [-6.157, -3.079, -3.81], [-3.079, -6.157, -3.81], [-3.079, -3.079, -3.81], [-3.079, 0.0, -3.81], [0.0, 0.0, -3.81], [-6.157, -4.618, -2.721], [-6.157, -1.539, -2.721], [-3.079, -4.618, -2.721], [-3.079, -1.539, -2.721], [-6.157, -7.696, -2.721], [-3.079, -7.696, -2.721], [-4.618, -7.696, -1.633], [-4.618, -4.618, -1.633], [-7.696, -7.696, -1.633], [-1.539, -4.618, -1.633], [-1.539, -1.539, -1.633], [-4.618, -1.539, -1.633], [-4.618, -6.157, -0.544], [-4.618, -3.079, -0.544], [-7.696, -6.157, -0.544], [-1.539, -3.079, -0.544], [-1.539, 0.0, -0.544], [-4.618, 0.0, -0.544], [-3.079, -9.236, 0.544], [-3.079, -6.157, 0.544], [-6.157, -9.236, 0.544], [-6.157, -6.157, 0.544], [-6.157, -3.079, 0.544], [-3.079, -3.079, 0.544], [-3.079, -7.696, 1.633], [-3.079, -4.618, 1.633], [-6.157, -7.696, 1.633], [-6.157, -4.618, 1.633], [-6.157, -1.539, 1.633], [-3.079, -1.539, 1.633], [-4.618, -1.539, 2.721], [-7.696, -7.696, 2.721], [-1.539, -1.539, 2.721], [-4.618, -7.696, 2.721], [-4.618, -4.618, 2.721], [-1.539, -4.618, 2.721], [-7.696, -9.236, 3.81], [-7.696, -6.157, 3.81], [-4.618, -9.236, 3.81], [-4.618, -6.157, 3.81], [-4.618, -3.079, 3.81], [-1.539, -3.079, 3.81], [-3.08, -3.095, 4.9], [-6.157, -9.24, 4.888], [-6.157, -3.098, 4.906], [-3.079, -9.231, 4.888], [-3.08, -6.141, 4.9], [-6.157, -6.138, 4.906], [-6.154, -1.552, 5.952], [-3.082, -7.675, 5.961], [-6.154, -7.684, 5.952], [-3.082, -1.561, 5.96], [-3.084, -4.618, 6.032], [-6.16, -4.618, 6.058], [-7.689, -7.676, 7.02], [-1.532, -1.561, 7.019], [-4.624, -7.677, 7.036], [-4.624, -1.559, 7.036], [-1.567, -4.618, 7.168], [-4.6, -4.618, 7.17], [-7.686, -9.228, 8.028], [-1.53, -0.009, 8.028], [-7.7, -6.214, 8.215], [-1.545, -3.022, 8.216], [-4.616, -6.198, 8.242], [-4.618, -3.038, 8.242], [-6.141, 0.023, 9.079], [-6.14, -9.261, 9.079], [-6.174, -6.227, 9.336], [-6.176, -3.009, 9.337], [-3.06, -6.615, 9.327], [-3.063, -2.624, 9.326], [-6.172, -7.906, 10.406], [-6.177, -1.332, 10.405], [-6.264, -4.618, 10.48], [-3.935, -4.623, 11.47], [-3.95, -8.361, 11.69], [-3.95, -0.888, 11.687], [-6.985, -6.405, 12.101], [-0.813, -2.838, 12.113], [-3.228, -6.478, 14.875], [-3.235, -2.794, 14.864], [-6.231, -8.382, 15.043], [-6.239, -0.878, 15.04], [-6.281, -4.634, 15.128], [-8.313, -8.266, 17.899], [-5.235, -6.449, 17.909], [-2.185, -4.588, 17.886], [-5.218, -2.738, 17.907], [-2.157, -0.929, 17.902], [-6.223, -0.91, 20.838], [-6.226, -8.315, 20.862], [-3.172, -6.461, 20.815], [-6.264, -4.616, 20.856], [-3.193, -2.761, 20.853], [-4.143, -8.323, 23.757], [-7.252, -6.522, 23.779], [-4.121, -4.671, 23.734], [-1.1, -2.76, 23.769], [-4.187, -0.995, 23.793]]}}], "notes_on_the_results": {"notes": ["in its cell the two crystals have mixed, so the interface isn't abrupt: the barrier there is that of the mixed layer found, and not of the contact's own crystal and face, and the interface energy includes the heat of that reaction, as far as this thin cell and short search let it go", "the search could add or remove atoms at the chemical potentials given, as if from a reservoir, and the interface energy includes what that gained; had the two crystals been their only source, with pure elements left over, the same cells would give 0.99 J/m², or less if those elements reacted in turn"]}, "run_times": ["structure search with the learned potential PET-MAD (153 atoms): 687 s on 16 vCPUs (AMD EPYC).", "r²SCAN relaxation in our DFT code (153 atoms): 127 s on 16 vCPUs (AMD EPYC).", "r²SCAN single point in our DFT code (153 atoms): 750 s on 16 vCPUs (AMD EPYC)."]}